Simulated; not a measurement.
{"formula": "Sc5GaTe4", "space_group": "I4/m", "property": "band gap", "method": {"name": "HSE06, without phonons or spin–orbit coupling, but for the values that name the coupling", "program": "dft", "known_error": "In our tests HSE06 closed several narrow gaps, of up to 0.3 eV, and an optical one of 0.75 eV. A zero can also be false where the real crystal has a lower symmetry."}, "notes": ["The calculation keeps the crystal's symmetry, so it could miss a gap that needs orbitals or charges to order, or atoms to pair."], "values": {"band_gap_eV": 0.0, "band_gap_with_spin_orbit_eV": 0.0}, "structure": {"cell": {"a": 9.245, "c": 5.804}, "sites": [["Sc", "2a", 0, 0, 0], ["Sc", "8h", 0.2269, 0.4058, 0], ["Ga", "2b", 0, 0, 0.5], ["Te", "8h", 0.0932, 0.6958, 0]], "relaxed_in": "r²SCAN", "starting_structure": "a calculated one from the Alexandria database"}, "ground_state": {"method": "r²SCAN", "program": "dft", "energy_above_hull_meV_per_atom": 38, "band_gap_eV": 0.0, "band_gap_with_spin_orbit_eV": 0.0, "magnetic_order": "none"}, "notes_on_the_results": {"notes": ["When HSE06 is made self-consistent with spin–orbit coupling, there is still no gap."]}, "run_times": {"this_property": ["HSE06 single point with band energies (10 atoms, 81 k-points, bands at 7 k-points): 23 s on 16 vCPUs (AMD EPYC).", "r²SCAN+SOC single point with band energies (10 atoms, 108 k-points, with a search for the band edges over many further k-points): 22 s on 16 vCPUs (AMD EPYC).", "HSE06+SOC single point with band energies (10 atoms, 81 k-points, bands at 3 k-points): 1.9 min on 32 vCPUs (AMD EPYC).", "Together these used 73 vCPU-minutes."]}}